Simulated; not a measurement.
{"formula": "NiPdPt6", "space_group": "P4/mmm", "property": "band gap", "method": {"name": "HSE06, without phonons or spin–orbit coupling", "program": "dft", "known_error": "In our tests HSE06 closed several narrow gaps, of up to 0.3 eV, and an optical one of 0.75 eV. A zero can also be false where the real crystal has a lower symmetry."}, "notes": ["The remaining notes are on the crystal's structure and ground state.", "r²SCAN can give a metal moments that are too large, or that the real one lacks, and can choose the wrong order."], "structure": {"cell": {"a": 3.899, "c": 7.759}, "sites": [["Ni", "1a", 0, 0, 0], ["Pd", "1b", 0, 0, 0.5], ["Pt", "1c", 0.5, 0.5, 0], ["Pt", "1d", 0.5, 0.5, 0.5], ["Pt", "4i", 0, 0.5, 0.241]], "relaxed_in": "r²SCAN", "starting_structure": "a calculated one from the Alexandria database"}, "values": {"band_gap_eV": 0.0}, "ground_state": {"method": "r²SCAN", "program": "dft", "energy_above_hull_meV_per_atom": 0, "band_gap_eV": 0.0, "band_gap_with_spin_orbit_eV": 0.0, "magnetic_order": "ferromagnetic"}, "notes_on_the_results": {"notes": ["Neither spin has a gap at the Fermi level in HSE06."]}, "run_times": {"this_property": ["HSE06 single point with band energies (8 atoms, 128 k-points, bands at 8 k-points, spin-polarised): 5.1 min on 16 vCPUs (AMD EPYC).", "HSE06 single point (8 atoms, 128 k-points, spin-polarised): 1.7 min on 16 vCPUs (AMD EPYC).", "Together these used 1.8 vCPU-hours."]}}